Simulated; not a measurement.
{"formula": "RbFeMo2O8", "space_group": "P-3m1", "property": "a calculation that gave no result", "of": "the optical frequencies, with the atoms that move in each", "method": {"name": "lattice dynamics at Γ, starting from the crystal as relaxed in revTPSS", "program": "VASP 6.6.1", "in_general": "The harmonic frequencies at the zone centre of the primitive cell are calculated in the ground state's own method and magnetic order, for a metal or an insulator. They leave out the longitudinal shift, anharmonicity and the rest of the zone, so they can't show that a crystal is stable. Against 15 or more crystals' measurements, r²SCAN's and HSE06's highest frequency was typically 2 or 3% off, more if soft. Our DFT code gives the force constants, or VASP the forces on displaced atoms, from which our own scripts take them. The scripts impose the crystal's symmetry and the acoustic sum rule, and find the modes."}, "notes": ["Its times may leave out other runs that it had begun."], "structure": {"cell": {"a": 5.737, "c": 7.659}, "sites": [["Rb", "1a", 0, 0, 0], ["Fe", "1b", 0, 0, 0.5], ["Mo", "2d", "1/3", "2/3", 0.2739], ["O", "2d", "1/3", "2/3", 0.0481], ["O", "6i", 0.1619, 0.8381, 0.3455]], "relaxed_in": "revTPSS", "starting_structure": "a calculated one from the Materials Project"}, "notes_on_the_results": {"notes": ["The electrons did not reach self-consistency in VASP."]}, "run_times": {"this_calculation": ["VASP, revTPSS forces in one displaced cell for Γ phonons, with its SCF unconverged (24 atoms, 48 k-points, spin-polarised): 2.1 h on 16 vCPUs (Intel Xeon)."]}}